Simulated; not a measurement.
{"formula": "Cs3AmF7", "space_group": "Cm", "property": "orbital make-up of the electronic states", "method": {"name": "r²SCAN, with Löwdin's projections of the states", "program": "our DFT code", "known_error": "In our tests on 61 crystals, our DFT code and VASP agreed within 0.05 eV on a centre and 1 point on a share nine times in ten, but another choice of orbitals often changes a share by 10 to 60% of itself, and typically moves a centre by 0.1 eV, or by 0.3 for an early metal's d and 0.7 for a metal's p."}, "notes": ["Our DFT code projects the states on free atoms' orbitals, made orthogonal by Löwdin's method, and our own script averages over energy, so counts and shares are approximate.", "A shell's centre is the mean energy of the middle 80% of its filled states, over all its element's atoms, and its marks are the means around their 10% and 90% points. Its count includes its share of the bonds, so a formally empty shell has one too.", "What a shell has below the lowest energy that is counted, as in the 2s bands of N, O and F, is left out, so its count can be short.", "Energies are from the valence-band top, and states are counted down to −12 eV, or −17 for Cs 5p. A shell may have gaps between its marks, so its centre is a mean and needn't be a level. Weight in a distant band can pull a mark far out, and the centre too.", "In reality the 5f states of Am are much changed by spin–orbit coupling and by correlation, which are left out, so their figures are only a rough guide.", "The shares of the highest filled and the lowest empty state are means over any states that are degenerate with them. Those within 0.3 eV can differ, since a flatter band nearby can outweigh that state.", "The rest of the states lies in shells that aren't named, such as most elements' outer s, or in no orbital, as between the atoms. Most metals' empty p shells aren't projected on, so their neighbours' counts and shares take in part of that weight.", "The empty d shell of Cs isn't projected on, so the other atoms' shares take in part of that weight.", "The d shell of Am is wide enough to take in part of the neighbours' states, so its weight in the filled states can be too high.", "These states are calculated without spin–orbit coupling, which would split Cs 5p.", "The remaining notes are on the crystal's structure and ground state.", "Nearly all the compounds of Am from which the hull is built are copies of like elements' compounds, so a missing competing phase is likelier than usual.", "A partly filled 5f shell has several states in r²SCAN, and a calculation can end in one that is up to 0.1 eV per atom above the lowest, with another gap and another ranking of the magnetic orders. In our tests against measurement, r²SCAN bound trivalent americium too weakly, by about 0.8 eV for each Am atom, and tetravalent by 0.4. So it can make americium divalent where it really isn't.", "r²SCAN puts the filled 5f levels of americium too high and the empty ones too low, so the real gap may be much wider than r²SCAN's, as it was by 1.5 to 2 eV in our tests of three dioxides.", "With spin–orbit coupling a gap in r²SCAN is usually too narrow, so it needn't be nearer the real one than the gap without.", "r²SCAN can choose the wrong magnetic order, or give one to a crystal that really has none."], "caution": "The crystal's structure or ground state is in some doubt; see the notes after the results.", "structure": {"cell": {"a": 9.84, "b": 9.039, "c": 7.503, "beta": 129.45}, "sites": [["Cs", "2a", 0, 0, 0], ["Cs", "4b", 0.0147, 0.2656, 0.5677], ["Am", "2a", 0.5518, 0, 0.1145], ["F", "2a", 0.3779, 0, 0.1974], ["F", "2a", 0.705, 0, 1.0011], ["F", "2a", 0.8232, 0, 0.4801], ["F", "4b", 0.1196, 0.2737, 0.2722], ["F", "4b", 0.3845, 0.1597, 0.831]], "relaxed_in": "r²SCAN", "starting_structure": "a guess, made by putting other elements into another crystal's structure, with its cell estimated from like compounds, by learned potentials and a fit to DFT's volumes"}, "values": {"filled_shells": {"Cs 5p": {"electrons_per_atom": 5.9, "centre_eV": -6.06, "lower_mark_eV": -6.4, "upper_mark_eV": -5.0}, "Am 6d": {"electrons_per_atom": 1.1, "centre_eV": -3.36, "lower_mark_eV": -5.2, "upper_mark_eV": -2.7}, "Am 5f": {"electrons_per_atom": 5.7, "centre_eV": -0.92, "lower_mark_eV": -3.0, "upper_mark_eV": 0.0}, "F 2p": {"electrons_per_atom": 5.6, "centre_eV": -2.47, "lower_mark_eV": -3.6, "upper_mark_eV": -1.3}}, "shares_within_0.3_eV_of_the_valence_band_top_percent": {"Am 5f": 78, "F 2p": 20, "the rest": 2}, "shares_within_0.3_eV_of_the_conduction_band_bottom_percent": {"Am 5f": 81, "F 2p": 16, "the rest": 3}, "shares_of_the_highest_filled_state_percent": {"Am 5f": 70, "F 2p": 27, "the rest": 3}, "shares_of_the_lowest_empty_state_percent": {"Am 5f": 83, "F 2p": 14, "the rest": 3}, "other_spins_edge_below_the_valence_band_top_eV": 0.99, "other_spins_edge_above_the_conduction_band_bottom_eV": 1.96, "top_and_bottom_have_opposite_spins": false}, "ground_state": {"method": "r²SCAN", "program": "our DFT code", "energy_above_hull_meV_per_atom": 9, "magnetic_order": "ferromagnetic", "kind_of_order_is_decided_in_this_method": false}, "notes_on_the_results": {"notes": ["The highest energy at which Cs 5p holds most of the states is −5.73 eV, and the next band begins 1.55 eV above that.", "The remaining notes are on the crystal's structure and ground state.", "The crystal lies 9 meV per atom above another structure of this formula, one built by analogy with a form of Na₃CeF₇, in space group Cm too but with its atoms arranged differently.", "The ground state's moments on americium are the spins alone, without the orbital moments that spin–orbit coupling brings. The real moments on americium, and their order, may be quite different, or they may vanish.", "The magnetic order is undecided, since the lowest states are too close to rank with confidence."]}, "run_times": {"this_property": ["Our DFT code, r²SCAN single point with density of states (11 atoms, 5×5×5 k-mesh, 10×10×10 k-mesh for the density of states, spin-polarised): 1.7 min on 16 vCPUs (AMD EPYC)."]}}